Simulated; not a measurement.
{"formula": "LiNb8O14", "space_group": "Pbam", "property": "relaxed structure and formation energy", "method": {"name": "r²SCAN", "program": "dft", "known_error": "On oxides and halides in our tests, it missed measured formation enthalpies by 0.07 eV per atom and volumes by 1% on average. Its competing phases and elements may have used any of our builds. Put on one zero, their energies agreed within 0.13 meV per atom in nine of ten, but about one magnetic run in fifty ended in another state."}, "notes": ["A learned potential took the relaxation's first steps, and DFT finished it. No distortion of lower symmetry was looked for, except any that an order of spins or orbitals brings, so the crystal may be unstable against one.", "The hull is built from a list of measured and predicted phases of these elements, in the same method. Most of those were relaxed by a learned potential and then loosely by DFT, which in a few left the potential's cell as it was.", "In our tests the cohesive energies of 22 transition metals missed by 0.4 eV per atom on average, and a compound carries its elements' errors in proportion.", "The states at the Fermi level are averaged over about 0.1 eV.", "A label such as Nb1 counts that element's sites, in the structure's order.", "The formation energy is relative to bcc Li, bcc Nb and O₂ molecules.", "Our list of phases has no other structure of this formula, so none was compared.", "The relaxed crystal is itself among the listed phases, one from the Materials Project.", "Without a U, r²SCAN can turn an insulating oxide or halide with moments into a metal.", "r²SCAN can give a metal moments that are too large, or that the real one lacks, and can choose the wrong order."], "caution": "Some of these results are doubtful; see the notes after them.", "structure": {"cell": {"a": 9.162, "b": 10.303, "c": 5.932}, "sites": [["Li", "2a", 0, 0, 0], ["Nb", "4g", 0.1201, 0.3332, 0], ["Nb", "4h", 0.1118, 0.8385, 0.5], ["Nb", "8i", 0.1291, 0.5763, 0.2344], ["O", "2b", 0, 0, 0.5], ["O", "2d", 0, 0.5, 0.5], ["O", "4g", 0.236, 0.151, 0], ["O", "4h", 0.2344, 0.6785, 0.5], ["O", "8i", 0.0052, 0.7508, 0.2503], ["O", "8i", 0.2426, 0.9106, 0.251]], "relaxed_in": "r²SCAN", "before_relaxation": {"source": "a calculated one from the Materials Project", "space_group": "Pbam", "cell": {"a": 9.415, "b": 10.394, "c": 5.984}, "sites": [["Li", "2a", 0, 0, 0], ["Nb", "4g", 0.1196, 0.3332, 0], ["Nb", "4h", 0.1143, 0.8395, 0.5], ["Nb", "8i", 0.1275, 0.5768, 0.2351], ["O", "2b", 0, 0, 0.5], ["O", "2d", 0, 0.5, 0.5], ["O", "4g", 0.2417, 0.1549, 0], ["O", "4h", 0.2347, 0.6779, 0.5], ["O", "8i", 0.0049, 0.7517, 0.2501], ["O", "8i", 0.2452, 0.9109, 0.2511]]}}, "values": {"formation_energy_eV_per_atom": -2.616, "energy_above_hull_meV_per_atom": 55, "cohesive_energy_eV_per_atom": 6.65, "band_gap_eV": 0.0, "states_at_fermi_level_per_eV_per_atom": 0.17, "unenhanced_sommerfeld_coefficient_mJ_per_K2_per_mol_of_atoms": 0.41, "density_g_per_cm3": 5.78, "volume_Å3_per_atom": 12.17, "magnetic_order": "ferromagnetic", "kind_of_order_is_decided_in_this_method": false, "net_moment_μB_per_formula_unit": 1.0, "dimensions_of_bonding": 3, "is_polar": false, "nearest_neighbours_Å": {"Nb–O": 1.95, "Li–O": 2.66}, "neighbours": {"Li": "12 O (2 at 2.66, 4 at 2.83 and 6 at 2.97 Å) [LiO₁₂ cuboctahedron]", "Nb1 and Nb3": "5 O at 2.01 to 2.16 Å and 4 Nb at 2.78 to 2.87 Å [NbO₅ square pyramid]", "Nb2": "6 O (1 at 1.95, 3 at 1.99 and 2 at 2.04 Å) [NbO₆ octahedron, angles 84 to 97°]", "O1": "2 Nb at 1.95 Å (180° apart) and 2 Li at 2.97 Å", "O2": "4 Nb at 2.12 Å", "O3, O5 and O6": "3 Nb at 1.99 to 2.16 Å and 1 Li at 2.66 to 2.97 Å", "O4": "3 Nb (1 at 1.99 and 2 at 2.13 Å)"}, "shortest_distances_of_other_pairs_Å": {"Li–Nb": 3.55}, "lowest_mixture_of_other_formulas": [{"formula": "Nb2O3", "space_group": "R-3", "share_of_atoms": 0.435, "formation_energy_eV_per_atom": -2.586, "structure_is_by_analogy": true}, {"formula": "NbO2", "space_group": "I4_1/a", "share_of_atoms": 0.391, "formation_energy_eV_per_atom": -2.793, "structure_is_from": "the Materials Project"}, {"formula": "LiNbO2", "space_group": "P6_3/mmc", "share_of_atoms": 0.174, "formation_energy_eV_per_atom": -2.607, "structure_is_from": "the Materials Project"}], "energy_above_that_mixture_meV_per_atom": 55}, "notes_on_the_results": {"notes": ["Through its 12 O, Li shares faces with 6 Nb, edges with 6 Nb, and corners with 2 Li and 4 Nb. Through its 5 O, Nb1 shares a face with 1 Li, an edge with 1 Li, and corners with 10 Nb (Nb–O–Nb 85 to 176°). Through its 6 O, Nb2 shares faces with 2 Li, edges with 2 Nb, and corners with 7 Nb (Nb–O–Nb 132 to 180°). Through its 5 O, Nb3 shares edges with 1 Li and 2 Nb, and corners with 1 Li and 7 Nb (Nb–O–Nb 84 to 180°).", "The magnetic order is undecided, since the lowest states are too close to rank with confidence."]}, "run_times": {"relaxation_and_ground_state": ["The learned potential PET-MAD, first guess at the structure, which DFT may not use (46 atoms): 13 s on 4 vCPUs (Intel Xeon).", "r²SCAN single point, 3 runs (46 atoms, spin-polarised): from 15 s (24 k-points) to 41 s (54 k-points, light settings) on 16 vCPUs (AMD EPYC), summing to 74 s.", "r²SCAN single point, 8 runs (light settings): from 36 s (46 atoms, 54 k-points) to 3.0 min (46 atoms, 54 k-points, spin-polarised) on 4 vCPUs, summing to 13 min.", "r²SCAN relaxation, 2 runs (46 atoms, spin-polarised): 57 s (168 k-points, 2 steps) and 2.2 min (72 k-points, 10 steps) on 16 vCPUs.", "r²SCAN relaxation (46 atoms, 72 k-points, 11 steps): 1.9 min on 4 vCPUs (AMD EPYC 9R45).", "r²SCAN relaxation (46 atoms, 168 k-points, 2 steps): 4 s on one H100 GPU.", "r²SCAN single point (46 atoms, 54 k-points, spin-polarised, light settings): 54 s on 16 vCPUs (AMD EPYC).", "r²SCAN single point with band energies, 2 runs (46 atoms, 168 k-points, spin-polarised): 77 s (bands at 18 k-points) and 98 s (bands at 111 k-points) on 16 vCPUs.", "Together these used 3.2 vCPU-hours and 4 s of an H100."]}}